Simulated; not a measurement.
{"formula": "NiBr2", "space_group": "R-3m", "property": "electronic permittivity and Born charges", "method": {"name": "HSE06 perturbation theory, with the ions held, on the structure from r²SCAN+U+rVV10 (U = 2.4 eV on Ni), in its magnetic order", "program": "dft", "known_error": "In our tests of HSE06 on 15 magnetic insulators, beside four in which it gave no value or didn't finish, the electronic permittivity was typically 6% from the measured one, and no crystal's mean error was much over 10%, except in two compounds of Eu, whose values were 20 and 51% too high, but no tested crystal was made of layers or chains."}, "notes": ["The indices and the reflectance, at normal incidence, hold well below the gap and above the vibrations, and the polarisability is by Clausius and Mossotti's relation. A single permittivity is a mean over directions, and the single index and the reflectance follow from the mean electronic permittivity. The principal indices are listed lowest first, and the birefringence is their spread.", "Tensors have x along a and y in the plane of a and b, and a Born tensor is that of the atom at its site's listed position, with a row for each direction of the field.", "The structure's stability wasn't tested in HSE06.", "The remaining notes are on the crystal's structure and ground state.", "In our tests on five chlorides and bromides, the gap in r²SCAN with a U was up to 1.5 eV too narrow.", "r²SCAN+U+rVV10 can choose the wrong magnetic order, or give one to a crystal that really has none."], "structure": {"cell": {"a": 3.658, "c": 18.377}, "sites": [["Ni", "3a", 0, 0, 0], ["Br", "6c", 0, 0, 0.2554]], "relaxed_in": "r²SCAN+U+rVV10 (U = 2.4 eV on Ni)", "starting_structure": "a measured one from the Crystallography Open Database"}, "values": {"electronic_permittivity": 4.27, "refractive_index": 2.07, "principal_refractive_indices": [1.889, 2.151, 2.151], "birefringence": 0.262, "reflectance_below_the_gap": 0.121, "electronic_polarisability_Å3_per_formula_unit": 8.85, "electronic_permittivity_tensor": [[4.63, 0, 0], [0, 4.63, 0], [0, 0, 3.57]], "born_charges_e": [{"site": "Ni", "mean": 1.85, "tensor": [[2.24, 0, 0], [0, 2.24, 0], [0, 0, 1.08]]}, {"site": "Br", "mean": -0.93, "tensor": [[-1.12, 0, 0], [0, -1.12, 0], [0, 0, -0.54]]}]}, "ground_state": {"method": "r²SCAN+U+rVV10", "program": "dft", "energy_above_hull_meV_per_atom": 0, "magnetic_order": "antiferromagnetic"}, "run_times": {"this_property": ["HSE06 single point (6 atoms, 49 k-points, spin-polarised): 12 s on 16 vCPUs (AMD EPYC).", "HSE06 DFPT permittivity and Born charges with their ground state (6 atoms, 49 k-points, further k-points of its own for the field's response, spin-polarised): 1.8 min on 16 vCPUs (AMD EPYC).", "Together these used 31 vCPU-minutes."]}}